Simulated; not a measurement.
{"formula": "LaMgZnIn2", "space_group": "I-4m2", "property": "optical response and colour of a metal", "method": {"name": "r²SCAN", "program": "dft", "known_error": "In our tests on 21 metals, its reflectance near 633 nm missed the measured one by 4 percentage points in the median, but by 19 to 28 in copper, TiN and AuAl₂, and in an earlier test by 38 in VN."}, "notes": ["The spectrum is that of independent particles, without local fields or spin–orbit coupling. The free electrons' damping isn't calculated, but taken as 0.1 eV. The transitions between bands are smeared by 0.1 eV, and their lifetimes, which would smooth peaks and dips, are left out.", "A reflectance is a flat surface's at normal incidence, and the colour is that of its mirror reflection in daylight. They and ε are means over polarisations. The film is free-standing and has that mean ε, and the sunlight is AM1.5G. The sphere is far smaller than the wavelength, and a value for a range is a mean over photon energy.", "r²SCAN misplaces the f levels of La, so the transitions from or to them are unreliable.", "The lowest plasmon is taken as the first energy at which ε₁ rises through zero with an ε₂ under 2, or under 5 if that zero is sharp. The strongest peak of energy loss can lie far higher. Over 8 eV ε₁ often grazes zero, so the plasmon can be many eV wide, and another zero could have counted. Its energy hasn't been tested against measurement."], "structure": {"cell": {"a": 4.52, "c": 12.109}, "sites": [["La", "2a", 0, 0, 0], ["Mg", "2c", 0, 0.5, 0.25], ["Zn", "2d", 0, 0.5, 0.75], ["In", "4e", 0, 0, 0.3853]], "relaxed_in": "r²SCAN", "starting_structure": "a calculated one from the Alexandria database"}, "values": {"unscreened_plasma_energy_of_free_electrons_eV": 3.7, "least_unscreened_plasma_energy_over_polarisations_eV": 2.85, "polarisation_of_plasmon_and_onset": "across c", "lowest_plasmon_eV": 11.74, "interband_onset_eV": null, "reflectance_percent": {"450 nm": 55, "550 nm": 56, "633 nm": 53, "650 nm": 53}, "permittivity_at_633_nm": {"ε1": 0.82, "ε2": 19}, "interband_ε2": {"0.5 eV": 50, "0.75 eV": 43, "1 eV": 37, "1.25 eV": 31, "1.5 eV": 25, "2 eV": 19, "3 eV": 14, "5 eV": 5.5}, "colour_CIELAB": {"L*": 79, "a*": -1, "b*": 0, "C*": 1}, "sunlight_absorbed_by_an_opaque_piece_percent": 42, "daylight_through_a_10_nm_film_percent": 21, "width_of_hyperbolic_range_eV": 0.0, "absorption_of_a_small_sphere_in_water_um2_per_um3": {"400 to 700 nm": 15, "700 to 1350 nm": 5.2}, "mean_interband_ε2_from_800_to_2500_nm": 36}, "ground_state": {"method": "r²SCAN", "program": "dft", "energy_above_hull_meV_per_atom": 47, "magnetic_order": "none"}, "notes_on_the_results": {"notes": ["The free electrons' plasma energy is 3.70 eV (4.1 across c and 2.8 along c). The plasmon is given for light polarised across c, where the crystal conducts best. That polarisation's ε₁ first rises through zero at 0.62 eV, but with an ε₂ of 37 that is too damped to count as a plasmon. The lowest zero that is sharp, or has little loss, is the plasmon at 11.74 eV.", "Up to 8 eV, the mean ε₂ of the transitions between bands has a local peak of 53 at 0.5 eV. For light polarised across c, the ε₂ of the transitions between bands is already over 1 at 0.3 eV, the lowest energy that is looked at, so no onset is given. A clear window, in which it stays under 1 just above the plasmon, is looked for only where the plasmon lies under 5 eV.", "At 633 nm, by axis, ε is 4.3 + 19i across c and −6.1 + 21i along c. Depending on the polarisation, it reflects 49% across c and 61% along c, a contrast of 11 points by the unrounded values.", "The absorption of a small sphere of it in water has no strong, clear peak between 0.5 and 5 eV, but rises to 86 μm² per μm³ by 5 eV. The sphere's plasmon needs ε₁ near −3.5 and a small ε₂.", "From 1.77 eV to 2.25 eV, ε₁ is negative for one polarisation and positive for another, and that is the widest of several such stretches. But to count as hyperbolic it has to be larger in size than ε₂ in both, and no such range is 0.05 eV wide. Within that stretch it comes nearest at 2.00 eV, where ε is 4.8 + 19i across c and −5.6 + 20i along c."]}, "run_times": {"this_property": ["r²SCAN single point with independent-particle optics (5 atoms, 512 k-points, 77 bands, k·p interpolation between the k-points): 39 s on 4 vCPUs (AMD EPYC)."]}}